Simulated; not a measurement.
{"material": "amorphous Dy₀.₇Y₀.₃O₁.₅ on GaN", "family": "amorphous insulators on GaN and silicon carbide", "design": {"channel": "GaN", "host": "Dy", "guest": "Y", "share": 0.3, "nitrogen": 0}, "what": "one cell of amorphous Dy₀.₇Y₀.₃O₁.₅", "formula": "Dy28Y12O60", "method": "Quenched from the melt with the learned potential PET-MAD, which also gave the vibrations, and relaxed with its cell in r²SCAN (our DFT code). The gap with vibrations is from one snapshot, so its difference from the gap at rest is noisy. A gap is at Γ. It passes over one filled level for every 20 anions, and up to as many empty ones that are spread over fewer than ten atoms. The optical permittivity is from r²SCAN in VASP.", "check_against_measurements": {"summary": "Barriers for holes were compared with 18 photoemission values from three groups, mostly of simple oxides on GaN. A change of insulator within one group's values was 0.63 eV off, against 1.03 eV for predicting no change, but among the metal oxides alone it was hardly better than predicting no change. Barriers for electrons failed the same check (1.6 eV off, no better than no change), and oxynitrides, the interface's own dipole and the other properties are unchecked.", "properties": {"barrier for holes": {"bar": "missed, with an error in a change of 0.63 eV, where 0.5 was allowed and predicting no change gives 1.03", "least_change_taken_as_resolved": "0.65 eV"}}, "failed": {"barrier for electrons": "an error in a change of 1.63 eV, against a bar of 0.50 and 1.60 for predicting no change"}}, "known_limit": "Against 12 measured cases on GaN and SiC, ten of this method's conduction edges were within about 0.8 eV, as often high as low. MgO's was about 3 eV too low, and that of an oxide of Al and Ti 1.5 eV too high. So a change in the barrier for electrons between insulators was no better than predicting none. Where our DFT code holds a lanthanide's 4f shell in the core, it uses pslibrary's PAW files with an added f projector. That projector was set by agreement with VASP, so a repeat in VASP isn't wholly independent.", "caveats": ["The learned potential treated Dy as Y. DFT has Dy with its 4f shell in the core, so the edges leave out any 4f levels.", "By our own rule, a cell is partly crystallised if its cations' strongest Bragg peak is over half a perfect crystal's. Glassy ones have 0.15 to 0.4 of it, and some lie between.", "The hybrid's gaps of these glasses can miss those of real films by about 2 eV either way. Silica's is 9.9 eV against a measured 8.9 (Afanas'ev and Stesmans, 2000), and MgO's barriers on GaN are 2.3 eV for holes and 0.1 for electrons, against a measured 1.2 and 2.8 (Supardan and colleagues, 2019)."], "quench_ps": 13.8, "partly_crystallised": false, "density_g_cm3": 7.288, "optical_permittivity_zz": 3.873, "gap_ev": {"r2scan": 3.835, "hse06": 4.823, "dielectric_dependent_pbe0": 5.63, "dielectric_dependent_pbe0_with_vibrations": 5.586}, "cations": {"Dy": {"anions_around": 6.214, "median_bond_angstrom": 2.282}, "Y": {"anions_around": 6.417, "median_bond_angstrom": 2.28}}, "largest_force_left_ev_angstrom": 0.013, "structure_from_learned_potential": {"lattice_angstrom": [[11.501, 0.0, 0.0], [0.0, 11.501, 0.0], [0.0, 0.0, 11.501]], "sites_fractional": [["O", 0.1029, 0.0765, 0.6257], ["Dy", 0.7024, 0.0382, 0.3849], ["Dy", 0.935, 0.9879, 0.6645], ["O", 0.022, 0.8741, 0.083], ["Dy", 0.1601, 0.4139, 0.5917], ["O", 0.7323, 0.0153, 0.9628], ["Y", 0.1822, 0.5391, 0.1354], ["Dy", 0.2299, 0.3197, 0.3392], ["O", 0.2321, 0.1224, 0.3177], ["Y", 0.4274, 0.8296, 0.4676], ["Dy", 0.1472, 0.9516, 0.2089], ["O", 0.2529, 0.009, 0.8297], ["O", 0.0422, 0.13, 0.9189], ["O", 0.6616, 0.2549, 0.8653], ["O", 0.7892, 0.6922, 0.4915], ["Dy", 0.6779, 0.6959, 0.3327], ["O", 0.7228, 0.0562, 0.1957], ["O", 0.492, 0.5106, 0.7064], ["Dy", 0.6769, 0.8919, 0.105], ["O", 0.5953, 0.3412, 0.5173], ["O", 0.5847, 0.5404, 0.3796], ["Dy", 0.6904, 0.3941, 0.3422], ["O", 0.2271, 0.543, 0.714], ["O", 0.2366, 0.7147, 0.1765], ["O", 0.7302, 0.6411, 0.7335], ["O", 0.8882, 0.0149, 0.4566], ["O", 0.0256, 0.0987, 0.1769], ["O", 0.5734, 0.7232, 0.1643], ["O", 0.9719, 0.9079, 0.8479], ["Dy", 0.9648, 0.1804, 0.3423], ["Y", 0.646, 0.4518, 0.8052], ["Y", 0.8814, 0.4161, 0.0929], ["O", 0.3802, 0.0139, 0.563], ["O", 0.0725, 0.3068, 0.4471], ["O", 0.5175, 0.5021, 0.9542], ["O", 0.2595, 0.3525, 0.1504], ["Y", 0.2044, 0.7042, 0.3662], ["O", 0.8555, 0.2278, 0.0324], ["Dy", 0.3724, 0.8924, 0.735], ["Y", 0.8649, 0.5603, 0.6177], ["O", 0.3418, 0.8979, 0.3051], ["O", 0.494, 0.0235, 0.8056], ["O", 0.7597, 0.8998, 0.726], ["Dy", 0.914, 0.0349, 0.0212], ["Dy", 0.8865, 0.2884, 0.8463], ["O", 0.7756, 0.739, 0.0154], ["Y", 0.4819, 0.1814, 0.5342], ["Dy", 0.6737, 0.0694, 0.7829], ["Dy", 0.098, 0.5069, 0.8643], ["O", 0.0193, 0.5786, 0.0543], ["Dy", 0.2046, 0.0004, 0.4903], ["Y", 0.3893, 0.3609, 0.0118], ["O", 0.372, 0.6505, 0.438], ["Dy", 0.4627, 0.4989, 0.5202], ["O", 0.6158, 0.856, 0.4351], ["O", 0.2689, 0.5176, 0.9632], ["Dy", 0.3997, 0.7979, 0.1092], ["Y", 0.3938, 0.0665, 0.956], ["O", 0.2792, 0.2336, 0.9266], ["O", 0.0506, 0.5605, 0.5376], ["O", 0.0748, 0.3427, 0.7416], ["O", 0.468, 0.1989, 0.0835], ["Dy", 0.9241, 0.7169, 0.146], ["Dy", 0.657, 0.5698, 0.0681], ["O", 0.803, 0.8278, 0.2579], ["O", 0.4188, 0.7783, 0.9237], ["Dy", 0.112, 0.2398, 0.0685], ["O", 0.7873, 0.2206, 0.3812], ["Dy", 0.1602, 0.1685, 0.7836], ["Dy", 0.1453, 0.8854, 0.9229], ["Y", 0.6697, 0.1979, 0.0652], ["Dy", 0.1237, 0.7091, 0.6562], ["Dy", 0.4104, 0.0683, 0.2357], ["Dy", 0.8487, 0.7561, 0.84], ["O", 0.9805, 0.6279, 0.7759], ["O", 0.6491, 0.1116, 0.5838], ["O", 0.4995, 0.9618, 0.1018], ["O", 0.9729, 0.8124, 0.6031], ["Dy", 0.3803, 0.6144, 0.8289], ["O", 0.0258, 0.3683, 0.9686], ["O", 0.2235, 0.7638, 0.8056], ["Dy", 0.925, 0.8237, 0.4198], ["O", 0.0108, 0.3452, 0.2236], ["O", 0.85, 0.1535, 0.7189], ["O", 0.2426, 0.8206, 0.5522], ["O", 0.2676, 0.9674, 0.0665], ["Dy", 0.7692, 0.2669, 0.5724], ["O", 0.8043, 0.5593, 0.2203], ["O", 0.4838, 0.7704, 0.6461], ["O", 0.6785, 0.3726, 0.1509], ["O", 0.8054, 0.3992, 0.7069], ["Y", 0.668, 0.7802, 0.6187], ["O", 0.0107, 0.6767, 0.3142], ["O", 0.1833, 0.5077, 0.3284], ["Y", 0.9861, 0.4921, 0.3637], ["O", 0.3324, 0.3434, 0.5043], ["O", 0.5257, 0.1288, 0.3638], ["O", 0.1008, 0.8853, 0.3745], ["O", 0.8352, 0.436, 0.4659], ["O", 0.7775, 0.481, 0.9469]]}, "structure_after_r2scan": {"lattice_angstrom": [[11.623, -0.044, 0.183], [-0.044, 11.189, 0.345], [0.183, 0.345, 11.535]], "sites_fractional": [["O", 0.1015, 0.0658, 0.6279], ["Dy", 0.7024, 0.0431, 0.3826], ["Dy", 0.9299, 0.9763, 0.6555], ["O", 0.0186, 0.875, 0.0811], ["Dy", 0.1676, 0.4288, 0.5899], ["O", 0.74, 0.0139, 0.963], ["Y", 0.1803, 0.5537, 0.1354], ["Dy", 0.2416, 0.3211, 0.345], ["O", 0.2337, 0.1253, 0.3158], ["Y", 0.4209, 0.8218, 0.4765], ["Dy", 0.1495, 0.9332, 0.2073], ["O", 0.2584, 0.0218, 0.8288], ["O", 0.0434, 0.1014, 0.9307], ["O", 0.6717, 0.255, 0.8665], ["O", 0.7752, 0.6899, 0.4857], ["Dy", 0.6675, 0.6991, 0.3338], ["O", 0.7282, 0.058, 0.1906], ["O", 0.4904, 0.5029, 0.7108], ["Dy", 0.6729, 0.8898, 0.1027], ["O", 0.6016, 0.3352, 0.5237], ["O", 0.5787, 0.5329, 0.3714], ["Dy", 0.6984, 0.396, 0.3381], ["O", 0.2277, 0.553, 0.7146], ["O", 0.2318, 0.732, 0.1793], ["O", 0.7297, 0.6383, 0.7291], ["O", 0.8844, 0.0074, 0.4565], ["O", 0.0279, 0.0931, 0.1914], ["O", 0.5659, 0.7232, 0.163], ["O", 0.9996, 0.8605, 0.8068], ["Dy", 0.9754, 0.1769, 0.3521], ["Y", 0.6479, 0.4582, 0.8053], ["Y", 0.8836, 0.414, 0.089], ["O", 0.379, 0.0058, 0.561], ["O", 0.0807, 0.3083, 0.4487], ["O", 0.5185, 0.5111, 0.9537], ["O", 0.2558, 0.3588, 0.1505], ["Y", 0.1983, 0.6968, 0.3841], ["O", 0.849, 0.2304, 0.033], ["Dy", 0.3799, 0.9043, 0.7435], ["Y", 0.8719, 0.5683, 0.6106], ["O", 0.3408, 0.8976, 0.3117], ["O", 0.494, 0.0532, 0.7909], ["O", 0.7606, 0.8923, 0.7377], ["Dy", 0.9019, 0.0428, 0.06], ["Dy", 0.8819, 0.2896, 0.8422], ["O", 0.7701, 0.737, 0.0178], ["Y", 0.4911, 0.1688, 0.5446], ["Dy", 0.681, 0.066, 0.7884], ["Dy", 0.1047, 0.5014, 0.8656], ["O", 0.0195, 0.5781, 0.0475], ["Dy", 0.2065, 0.0009, 0.4872], ["Y", 0.3812, 0.3734, 0.0071], ["O", 0.3666, 0.6389, 0.4506], ["Dy", 0.4673, 0.487, 0.5259], ["O", 0.608, 0.8565, 0.4326], ["O", 0.269, 0.5343, 0.9636], ["Dy", 0.4001, 0.8047, 0.1027], ["Y", 0.3921, 0.0824, 0.9505], ["O", 0.2683, 0.2454, 0.9252], ["O", 0.0619, 0.576, 0.5257], ["O", 0.072, 0.3475, 0.7365], ["O", 0.4621, 0.209, 0.0792], ["Dy", 0.9165, 0.7117, 0.1416], ["Dy", 0.6525, 0.5668, 0.0708], ["O", 0.7999, 0.8272, 0.2496], ["O", 0.4278, 0.7955, 0.918], ["Dy", 0.1208, 0.2346, 0.0745], ["O", 0.7965, 0.2227, 0.3808], ["Dy", 0.1463, 0.168, 0.784], ["Dy", 0.137, 0.8968, 0.9204], ["Y", 0.6617, 0.2026, 0.0627], ["Dy", 0.1122, 0.7268, 0.6761], ["Dy", 0.4108, 0.0716, 0.2386], ["Dy", 0.847, 0.7338, 0.8407], ["O", 0.977, 0.6057, 0.7739], ["O", 0.6594, 0.0969, 0.5804], ["O", 0.5018, 0.9721, 0.0992], ["O", 0.9466, 0.7897, 0.5958], ["Dy", 0.3836, 0.627, 0.8184], ["O", 0.0259, 0.3541, 0.9664], ["O", 0.2321, 0.7736, 0.8099], ["Dy", 0.9207, 0.8184, 0.411], ["O", 0.009, 0.3432, 0.223], ["O", 0.8554, 0.1495, 0.7194], ["O", 0.2351, 0.8132, 0.5482], ["O", 0.2715, 0.98, 0.0683], ["Dy", 0.7733, 0.2681, 0.5723], ["O", 0.8039, 0.5508, 0.2231], ["O", 0.4839, 0.7679, 0.6574], ["O", 0.6758, 0.3725, 0.1505], ["O", 0.8034, 0.4008, 0.7036], ["Y", 0.6688, 0.7869, 0.6184], ["O", 0.0105, 0.677, 0.3021], ["O", 0.1866, 0.5079, 0.326], ["Y", 0.9909, 0.4847, 0.3605], ["O", 0.3361, 0.3387, 0.5112], ["O", 0.5272, 0.1324, 0.3645], ["O", 0.0975, 0.8863, 0.3832], ["O", 0.8403, 0.4376, 0.4669], ["O", 0.7781, 0.493, 0.9454]]}, "run_times": ["r²SCAN and HSE06 on the channel's crystal in our DFT code (4 atoms): 11 s on 16 vCPUs (Intel Xeon).", "melt, quench and vibrations of the glass with PET-MAD, 6 runs (100 atoms): 1,499 to 1,558 s each on 4 vCPUs (AMD EPYC).", "r²SCAN relaxation of the glass in our DFT code, 6 runs (100 atoms): 156 to 472 s each on 16 vCPUs (Intel Xeon).", "levels of the glass in our DFT code, once with HSE06 and twice with dielectric-dependent PBE0, 6 runs (100 atoms): 427 to 939 s each on 16 vCPUs (Intel Xeon).", "melt and quench of the insulator on the channel with PET-MAD, 10 runs (277 atoms): 1,023 to 1,332 s each on 16 vCPUs (AMD EPYC, Intel Xeon).", "r²SCAN relaxation of the stack in our DFT code, 10 runs (367 atoms): 448 to 1,410 s each on 16 vCPUs (Intel Xeon)."]}